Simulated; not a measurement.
{"formula": "LaOs2", "space_group": "P6_3/mmc", "property": "relaxed structure and ground state", "method": {"name": "r²SCAN+D3", "program": "dft", "in_general": "The crystal is relaxed with density functional theory in a plane-wave PAW code, using r²SCAN+D3, with spin. That is r²SCAN, a meta-GGA functional, with the D3(BJ) correction for dispersion forces. DFT starts from a learned potential's guess (PET-MAD or PET-OMat) where that lies near the starting structure, and from the starting structure too where the guess goes far. A few collinear magnetic orders are tried wherever a moment survives, and the relaxation keeps the starting symmetry unless such an order lowers it. All this is at 0 K, for perfectly ordered crystals, without zero-point energy, spin–orbit coupling or a Hubbard U. D3 adds an attraction between pairs of atoms, whose strength goes by their elements and their numbers of neighbours. It is used with Becke–Johnson damping and without its three-body term. D4 has one, but its pair terms differ too, since they depend on charges and have other fitted numbers. In the binding between layers, chains or molecules, that difference outweighed the triples in about half of 38 crystals that we compared. For some elements the pairs' strength can change abruptly with the number of neighbours, which put steps of up to 75 meV per atom in the energies of their measured crystals as we scaled the cells. Such steps turned up with Cr, Mn, Fe, Co, Ni, Ge, Mo, Tc, Ru, Pd, In, Sn, W, Re, Tl and Pb, though seldom with some of them."}, "structure": {"cell": {"a": 5.323, "c": 9.264}, "sites": [["La", "4f", "1/3", "2/3", 0.0649], ["Os", "2a", 0, 0, 0], ["Os", "6h", 0.831, 0.662, 0.25]], "relaxed_in": "r²SCAN+D3", "starting_structure": "a calculated one from the Materials Project", "before_relaxation": {"space_group": "P6_3/mmc", "cell": {"a": 5.346, "c": 9.327}, "sites": [["La", "4f", "1/3", "2/3", 0.0651], ["Os", "2a", 0, 0, 0], ["Os", "6h", 0.8308, 0.6616, 0.25]]}}, "values": {"volume_Å3_per_atom": 18.94, "density_g_per_cm3": 15.18, "formation_energy_eV_per_atom": -0.06, "band_gap_eV": 0.0, "magnetic_order": "none"}, "notes_on_the_results": {"notes": ["Relaxed LaOs₂: space group P6_3/mmc, 12 atoms in the primitive cell, 18.94 Å³ per atom, 15.18 g/cm³", "Neighbours: La has 12 Os (3 at 3.13, 6 at 3.17 and 3 at 3.29 Å) and 4 La (3 at 3.30 and 1 at 3.43 Å). Os1 has 6 Os at 2.79 Å and 6 La at 3.13 Å [icosahedron]. Os2 has 6 Os (2 at 2.62, 2 at 2.70 and 2 at 2.79 Å) and 6 La (4 at 3.17 and 2 at 3.29 Å) [icosahedron].", "Formation energy: −0.060 eV per atom, from double hcp La (space group P6_3/mmc) and hcp Os (space group P6_3/mmc).", "Magnetism: no moments. No lower state came from starting with parallel or opposed spins.", "Band gap (r²SCAN+D3): none, so it is a metal. The density of states at the Fermi level, averaged over about 0.1 eV, is 0.94 per eV per atom."]}, "run_times": {"this_calculation": ["r²SCAN+D3 single point, 8 runs (12 atoms): from 13 s to 59 s (both of those: 196 k-points, spin-polarised, light settings) on 4 vCPUs, summing to 3.8 min.", "r²SCAN+D3 single point, 4 runs (spin-polarised, light settings): from 22 s (12 atoms, 196 k-points) to 54 s (24 atoms, 96 k-points) on 16 vCPUs, summing to 2.4 min.", "r²SCAN+D3 relaxation, 2 runs (12 atoms): 13 s (245 k-points, 8 steps) and 18 s (600 k-points, 5 steps) on 16 vCPUs.", "r²SCAN+D3 single point with band energies (12 atoms, 320 k-points, bands at 102 k-points): 12 s on 16 vCPUs (AMD EPYC).", "s-dftd3, D3 dispersion energies at several volumes (12 atoms): 1 s on 4 vCPUs (AMD EPYC).", "Together these used 66 vCPU-minutes."]}}